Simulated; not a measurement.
{"property": "adsorption energy", "adsorbate": "Cl", "adsorbate_name": "chlorine atom", "adsorbate_formula": "Cl", "surface": "bare NiAl(110)", "series": ["Adsorption of single atoms on bare NiAl(110), changing the element", "Adsorption of Cl on bare silicides and aluminides, changing the compound"], "definition": "The energy of the slab with one adsorbate, less those of the relaxed clean slab and the free adsorbate, so that a negative one means binding. It has no zero-point, thermal or spin–orbit term.", "method": "Plane-wave PAW DFT, with a dipole correction and Gaussian smearing of 0.2 eV, extrapolated to none. r²SCAN+rVV10 relaxed the slabs at a cutoff of 570 eV with a shifted 2×2 mesh, and their energies are single points with a Γ-centred 3×3 mesh. rev-vdW-DF2, vdW-DF2 and RPBE each relaxed the lowest structure and its references again, with no search of its own (so a looser form may be lower in it) and with the slab scaled to its own lattice, at 510 eV (570 for vdW-DF2). The free adsorbate is in a box, at Γ with 0.01 eV of smearing. The DFT code's cutoffs are the middle of a smooth edge, and its single points have its search for lower electronic states. The slab's runs have no spin, and that with the adsorbate was tested for a magnetic state.", "slab": "The slab was cut from the bulk crystal, with 4 atomic layers. The lowest 2 are held at the bulk's places. Its cell has 32 Ni and 32 Al, and one adsorbate on one side, which is 1.08 per nm².", "search": "The learned potential PET-MAD with D3 and another learned potential proposed poses from 128 starts and 8 further moves. DFT took a few steps in 8 trials, and went on to relax 4. The search didn't look for reactions with the surface or for sites beneath it, which may lie lower. Starts were put in contact, so a barrier may lie between the gas and a structure here.", "known_errors": "Against 21 measured energies of atoms, CH₃, CO and NO on late transition metals, most at a higher coverage than ours, r²SCAN+rVV10 failed our check. It missed them by 0.55 eV on average (23% of their mean), always binding too strongly, and changes between like cases by 0.14 eV (38%). The other methods' errors in the energies were 20% in rev-vdW-DF2, 8% in vdW-DF2 and 8% in RPBE. For CO and NO alone r²SCAN+rVV10's error was 51%, and it put CO on another site on 4 of 5 metals where it is measured on top. None of those adsorbates had Cl. Against the RPA on its own structures, on Cu, Ru, Mo and TiN, r²SCAN+rVV10 bound molecules more strongly by 0.42 eV on average (44%, in 38 cases), and atoms and radicals by 0.45 eV (12%, in 17). rev-vdW-DF2 did so by 21% and 13%. In 70 random cases, two searches that were at least as thorough as this one differed by over 0.05 eV in five (by up to 1.2 eV, or about 50%), and in a sixth only one of them found a minimum with the molecule whole. So a lower structure is missed in a few per cent or more. In 25 cases, 1.3 to 2 times the area moved the energy by 0.02 eV on average (1%), and 0.19 at most. On ten metallic faces two more held layers moved CO's and O's energies by 0.06 eV on average (2%), and by 0.13 at most.", "adsorption_energy_eV": {"r²SCAN+rVV10": -3.41, "rev-vdW-DF2": -3.32, "vdW-DF2": -3.01, "RPBE": -2.88}, "the_same_from_half_of_Cl2_eV": {"r²SCAN+rVV10": -2.1, "rev-vdW-DF2": -1.91, "vdW-DF2": -1.87, "RPBE": -1.58}, "in_r²SCAN+rVV10": {"geometry": {"about": "A bond here is a distance within 0.4 Å of the sum of two covalent radii, or 0.3 Å with H.", "binding": "It is bonded to 1 Al and 2 Ni of the surface, in a hollow with no atom of the next layer beneath it.", "bonds_to_the_surface": {"adsorbate Cl to surface Al": {"ang": [2.31], "bond_index_ICOBI": [0.55]}, "adsorbate Cl to surface Ni": {"ang": [2.46, 2.46], "bond_index_ICOBI": [0.14, 0.13]}}, "height_of_its_lowest_Cl_over_the_outermost_Al_and_Ni_ang": 1.83, "largest_move_in_the_slab_but_for_H_ang": {"Al": 0.14}, "shortest_distance_to_its_periodic_images_ang": 9.9}, "parts_of_the_energy_eV": {"straining_the_slab": 0.15, "joining_the_two_in_those_shapes": -3.56}, "rVV10's_term_within_the_whole_eV": -0.15, "bader_charges_e": {"net_on_the_adsorbate's_atoms": -0.73, "at_its_closest_bonds_before_and_after": {"surface Al": [1.51, 1.81], "surface Ni": [-1.81, -1.42]}}, "work_function_clean_and_covered_eV": [4.87, 4.82], "d_band_centre_of_the_clean_site_from_the_fermi_level_eV": {"Ni": -1.65}, "moments_muB": {"free_adsorbate": 1.0, "clean_slab": 0.0, "slab_with_the_adsorbate": 0.0, "of_which_on_the_adsorbate_by_hirshfeld": 0.0}, "vibrations": {"about": "Harmonic and unscaled. The slab is fixed but for atoms bonded to the adsorbate (unless 6.5 or more times as heavy as their partner), so some modes are partly the slab's. The zero-point change is with all of it fixed. The adsorbed list has only modes with over 12% of their kinetic energy on the adsorbate. Modes against the surface are rough, and those under 100 cm⁻¹ aren't listed.", "adsorbed_per_cm": [375], "change_of_zero_point_energy_on_adsorption_eV": 0.03}, "other_relaxed_structures": [{"binding": "It is bonded to 2 Al and 1 Ni of the surface, in a hollow with no atom of the next layer beneath it.", "closest_bonds": ["adsorbate Cl to surface Ni, 2.38 Å", "adsorbate Cl to surface Al, 2.48 Å"], "energy_from_the_same_zero_eV": -3.36}, {"binding": "It is bonded to 2 Al of the surface.", "closest_bonds": ["adsorbate Cl to surface Al, 2.42 Å", "adsorbate Cl to surface Al, 2.42 Å"], "energy_from_the_same_zero_eV": -3.27}], "structure": {"about": "In Å, from the slab's nearest atom, with z along the outward normal.", "cell_ang": [[11.43, 0.0, 0.0], [-5.715, 8.082, 0.0], [0.0, 0.0, 23.0]], "adsorbate": ["Cl 0.00 -1.53 1.73"], "nearest_atoms_of_the_slab": ["Al 0.00 0.00 0.00", "Ni 1.44 -2.17 -0.15", "Ni -1.44 -2.17 -0.16", "Al 0.00 -4.25 -0.07", "Al -2.90 -0.11 -0.03", "Al 2.90 -0.12 -0.03", "Al 0.00 -2.14 -2.10", "Ni -1.46 1.91 -0.21", "Ni 1.46 1.91 -0.21", "Al 2.87 -4.17 0.01"]}}, "as_the_other_functionals_relaxed_it": {"rev-vdW-DF2": {"lattice_longer_by_percent": 0.8, "bond_from_its_Cl_to_Al_ang": 2.31}, "vdW-DF2": {"lattice_longer_by_percent": 2.8, "binding": "It is bonded to 1 Al of the surface.", "bond_from_its_Cl_to_Al_ang": 2.21}, "RPBE": {"lattice_longer_by_percent": 2.1, "binding": "It is bonded to 1 Al and 1 Ni of the surface.", "bond_from_its_Cl_to_Al_ang": 2.31}}, "orbital_levels_from_the_vacuum_eV": {"about": "An empty level within 1.2 eV of the vacuum is left out.", "r²SCAN+rVV10": {"free_adsorbate": {"highest_filled": -8.41, "lowest_empty": -7.13}}}, "runs_below": "They are those on the slab with its adsorbate, and any that ran out of memory. The references' had like inputs, and are left out with their warnings. The first steps were stopped after six on purpose, which the DFT code can call a failure.", "run_times": ["relaxations with a learned potential, and not DFT (65 atoms): 5 s on one shared H100.", "search for poses with the learned potential PET-MAD-S 1.6.0 and D3 (65 atoms): 284 s on 16 vCPUs (AMD EPYC).", "r²SCAN+rVV10 first steps from several poses in the DFT code, 2 runs (65 atoms): 232 to 355 s each on 8 vCPUs (AMD EPYC).", "r²SCAN+rVV10 relaxation (65 atoms): 82 s on 8 vCPUs (AMD EPYC).", "r²SCAN+rVV10 forces at displaced structures, for vibrations, in the DFT code, 2 runs (65 atoms): 797 to 858 s each on 8 vCPUs (AMD EPYC).", "r²SCAN+rVV10 single point, 3 runs (65 atoms): 185 to 1,272 s each on 8 vCPUs (AMD EPYC).", "rev-vdW-DF2 relaxation (65 atoms): 113 s on 8 vCPUs (AMD EPYC).", "rev-vdW-DF2 single point (65 atoms): 58 s on 8 vCPUs (AMD EPYC).", "vdW-DF2 relaxation (65 atoms): 215 s on 8 vCPUs (AMD EPYC).", "vdW-DF2 single point (65 atoms): 77 s on 8 vCPUs (AMD EPYC).", "RPBE relaxation (65 atoms): 112 s on 8 vCPUs (AMD EPYC).", "RPBE single point (65 atoms): 50 s on 8 vCPUs (AMD EPYC)."]}